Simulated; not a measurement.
{"series": "Wet etching by water, with 3 further water molecules: MO₂(OH)–OMO₂OH", "what_changes": "the element M", "about": "These values are gathered from the members' own records, and the series may have further members that aren't given here. A pair of members is compared in the methods that have both. The methods disagree on it if two put it in opposite orders, each by more than any stated margin, and it's otherwise too close to tell if one is within that margin. Signs are counted likewise. A percentage is null where the mean size is within the margin. Agreement between methods doesn't show that they're right.", "quantities": [{"quantity": "the free-energy barrier at 25 °C, in kJ/mol, as the largest rise from the separate reactants, their complex or an intermediate", "methods_and_checks": ["Each cluster is a free molecule, whose name gives the bond that breaks after a dash, or as atoms 1 and 2 of its SMILES, and one step's rate isn't a film's etch rate. The functionals' values are def2-TZVPD single points by PySCF 2.15.1, in SMD water unless another continuum is named, on B3LYP-D4's structures, which a learned potential proposed, and with B3LYP-D4's vibrations. Any CCSD(T) is Psi4 1.11's DLPNO, with MP2's correction to the basis limit and ωB97M-V's solvation. The separate reactants are the cluster alone, and the etchant with its waters, each at 1 mol/L but for water, which is pure. Every method's barrier is along the path whose top is the lowest found by ωB97M-V, though it may start from a minimum beside that path, and every method's highest free energy is on that same path, which needn't be the lowest by the other methods. These calculations missed their check against measurements. ωB97M-V's barriers are 13 kJ/mol (17%) off on average for molecules in water, and order 49 of 53 clearly different pairs rightly, but its differences are about as far off as the measured ones are large. Against films' etch rates it's 27 kJ/mol (30%) off for Si, Ge and their compounds, and 44 (54%) too low for metals' oxides. It orders only 24 of 35 clear pairs of films rightly, and wrongly makes nitride faster than silica in dilute HF, and Ge slower than Si in H₂O₂.", "A metal starts with at most four neighbours here, fewer than it has in many solids, and so may react far more easily than its film. Its levels include its uptake of water, which is taken to be fast, so they aren't like for like with a nonmetal's. It can take up only the case's own few waters, which it shares with any second metal, so it may still have too few."], "members": [{"member": "MoO₂(OH)–OMoO₂OH", "note": "Hydrolysis.", "ωB97M-V": 35.4, "PBE0-D3(BJ)": 26.7, "r²SCAN-D4": 24.6, "LC-ωPBE-D3(BJ)": 30.9, "ωB97M-V in C-PCM": 43.3}, {"member": "WO₂(OH)–OWO₂OH", "note": "Hydrolysis.", "ωB97M-V": 35.4, "PBE0-D3(BJ)": 26.0, "r²SCAN-D4": 32.4, "LC-ωPBE-D3(BJ)": 36.9, "ωB97M-V in C-PCM": 35.7}], "agreement": {"margin": 4.0, "all methods": {"on_each_member's_sign": {"agree": 2, "disagree": 0}, "on_each_pair's_order": {"agree": 0, "disagree": 1}}, "PBE0-D3(BJ) against ωB97M-V": {"on_each_member's_sign": {"agree": 2, "disagree": 0}, "on_each_pair's_order": {"agree": 0, "disagree": 0, "too_close_to_tell": 1}, "mean_difference": -9.05, "mean_absolute_difference_as_percent_of_the_mean_size": 25.6, "mean_absolute_difference_in_changes_between_members_as_percent_of_their_mean_size": null}, "r²SCAN-D4 against ωB97M-V": {"on_each_member's_sign": {"agree": 2, "disagree": 0}, "on_each_pair's_order": {"agree": 0, "disagree": 0, "too_close_to_tell": 1}, "mean_difference": -6.9, "mean_absolute_difference_as_percent_of_the_mean_size": 19.5, "mean_absolute_difference_in_changes_between_members_as_percent_of_their_mean_size": null}, "LC-ωPBE-D3(BJ) against ωB97M-V": {"on_each_member's_sign": {"agree": 2, "disagree": 0}, "on_each_pair's_order": {"agree": 0, "disagree": 0, "too_close_to_tell": 1}, "mean_difference": -1.5, "mean_absolute_difference_as_percent_of_the_mean_size": 8.5, "mean_absolute_difference_in_changes_between_members_as_percent_of_their_mean_size": null}, "ωB97M-V in C-PCM against ωB97M-V": {"on_each_member's_sign": {"agree": 2, "disagree": 0}, "on_each_pair's_order": {"agree": 0, "disagree": 0, "too_close_to_tell": 1}, "mean_difference": 4.1, "mean_absolute_difference_as_percent_of_the_mean_size": 11.6, "mean_absolute_difference_in_changes_between_members_as_percent_of_their_mean_size": null}}}, {"quantity": "the path's highest free energy above the separate reactants at 25 °C, in kJ/mol", "methods_and_checks": ["Each cluster is a free molecule, whose name gives the bond that breaks after a dash, or as atoms 1 and 2 of its SMILES, and one step's rate isn't a film's etch rate. The functionals' values are def2-TZVPD single points by PySCF 2.15.1, in SMD water unless another continuum is named, on B3LYP-D4's structures, which a learned potential proposed, and with B3LYP-D4's vibrations. Any CCSD(T) is Psi4 1.11's DLPNO, with MP2's correction to the basis limit and ωB97M-V's solvation. The separate reactants are the cluster alone, and the etchant with its waters, each at 1 mol/L but for water, which is pure. Every method's barrier is along the path whose top is the lowest found by ωB97M-V, though it may start from a minimum beside that path, and every method's highest free energy is on that same path, which needn't be the lowest by the other methods. These calculations missed their check against measurements. ωB97M-V's barriers are 13 kJ/mol (17%) off on average for molecules in water, and order 49 of 53 clearly different pairs rightly, but its differences are about as far off as the measured ones are large. Against films' etch rates it's 27 kJ/mol (30%) off for Si, Ge and their compounds, and 44 (54%) too low for metals' oxides. It orders only 24 of 35 clear pairs of films rightly, and wrongly makes nitride faster than silica in dilute HF, and Ge slower than Si in H₂O₂.", "A metal starts with at most four neighbours here, fewer than it has in many solids, and so may react far more easily than its film. Its levels include its uptake of water, which is taken to be fast, so they aren't like for like with a nonmetal's. It can take up only the case's own few waters, which it shares with any second metal, so it may still have too few."], "members": [{"member": "MoO₂(OH)–OMoO₂OH", "ωB97M-V": 24.6, "PBE0-D3(BJ)": 20.9, "r²SCAN-D4": 6.0, "LC-ωPBE-D3(BJ)": 21.4, "ωB97M-V in C-PCM": 14.9}, {"member": "WO₂(OH)–OWO₂OH", "ωB97M-V": -12.1, "PBE0-D3(BJ)": -3.0, "r²SCAN-D4": -18.7, "LC-ωPBE-D3(BJ)": -11.4, "ωB97M-V in C-PCM": -43.6}], "agreement": {"margin": 4.0, "all methods": {"on_each_member's_sign": {"agree": 1, "disagree": 0, "too_close_to_tell": 1}, "on_each_pair's_order": {"agree": 1, "disagree": 0}}, "PBE0-D3(BJ) against ωB97M-V": {"on_each_member's_sign": {"agree": 1, "disagree": 0, "too_close_to_tell": 1}, "on_each_pair's_order": {"agree": 1, "disagree": 0}, "mean_difference": 2.7, "mean_absolute_difference_as_percent_of_the_mean_size": 34.9, "mean_absolute_difference_in_changes_between_members_as_percent_of_their_mean_size": 34.9}, "r²SCAN-D4 against ωB97M-V": {"on_each_member's_sign": {"agree": 2, "disagree": 0}, "on_each_pair's_order": {"agree": 1, "disagree": 0}, "mean_difference": -12.6, "mean_absolute_difference_as_percent_of_the_mean_size": 68.7, "mean_absolute_difference_in_changes_between_members_as_percent_of_their_mean_size": 32.7}, "LC-ωPBE-D3(BJ) against ωB97M-V": {"on_each_member's_sign": {"agree": 2, "disagree": 0}, "on_each_pair's_order": {"agree": 1, "disagree": 0}, "mean_difference": -1.25, "mean_absolute_difference_as_percent_of_the_mean_size": 10.6, "mean_absolute_difference_in_changes_between_members_as_percent_of_their_mean_size": 10.6}, "ωB97M-V in C-PCM against ωB97M-V": {"on_each_member's_sign": {"agree": 2, "disagree": 0}, "on_each_pair's_order": {"agree": 1, "disagree": 0}, "mean_difference": -20.6, "mean_absolute_difference_as_percent_of_the_mean_size": 112.3, "mean_absolute_difference_in_changes_between_members_as_percent_of_their_mean_size": 59.4}}}, {"quantity": "the free energy of the whole reaction with the neutral reagent, between separate molecules with no explicit water at 25 °C, in kJ/mol", "methods_and_checks": ["Each cluster is a free molecule, whose name gives the bond that breaks after a dash, or as atoms 1 and 2 of its SMILES, and one step's rate isn't a film's etch rate. The functionals' values are def2-TZVPD single points by PySCF 2.15.1, in SMD water unless another continuum is named, on B3LYP-D4's structures, which a learned potential proposed, and with B3LYP-D4's vibrations. Any CCSD(T) is Psi4 1.11's DLPNO, with MP2's correction to the basis limit and ωB97M-V's solvation. The separate reactants are the cluster alone, and the etchant with its waters, each at 1 mol/L but for water, which is pure.", "Against eight measured equilibria, ωB97M-V's net reactions are 28 kJ/mol (109%) too favourable for the four in which HF replaces a borate's OH, and 6 (47%) off on average for the rest."], "members": [{"member": "MoO₂(OH)–OMoO₂OH", "ωB97M-V": 1.7, "PBE0-D3(BJ)": 5.8, "r²SCAN-D4": 2.4, "LC-ωPBE-D3(BJ)": 6.6, "CCSD(T)": 15.6, "ωB97M-V in C-PCM": -2.0}, {"member": "WO₂(OH)–OWO₂OH", "ωB97M-V": 1.2, "PBE0-D3(BJ)": 3.6, "r²SCAN-D4": 1.2, "LC-ωPBE-D3(BJ)": 4.3, "CCSD(T)": 12.2, "ωB97M-V in C-PCM": -3.8}], "agreement": {"margin": 4.0, "all methods": {"on_each_member's_sign": {"agree": 0, "disagree": 0, "too_close_to_tell": 2}, "on_each_pair's_order": {"agree": 0, "disagree": 0, "too_close_to_tell": 1}}, "PBE0-D3(BJ) against ωB97M-V": {"on_each_member's_sign": {"agree": 0, "disagree": 0, "too_close_to_tell": 2}, "on_each_pair's_order": {"agree": 0, "disagree": 0, "too_close_to_tell": 1}, "mean_difference": 3.25, "mean_absolute_difference_as_percent_of_the_mean_size": null, "mean_absolute_difference_in_changes_between_members_as_percent_of_their_mean_size": null}, "r²SCAN-D4 against ωB97M-V": {"on_each_member's_sign": {"agree": 0, "disagree": 0, "too_close_to_tell": 2}, "on_each_pair's_order": {"agree": 0, "disagree": 0, "too_close_to_tell": 1}, "mean_difference": 0.35, "mean_absolute_difference_as_percent_of_the_mean_size": null, "mean_absolute_difference_in_changes_between_members_as_percent_of_their_mean_size": null}, "LC-ωPBE-D3(BJ) against ωB97M-V": {"on_each_member's_sign": {"agree": 0, "disagree": 0, "too_close_to_tell": 2}, "on_each_pair's_order": {"agree": 0, "disagree": 0, "too_close_to_tell": 1}, "mean_difference": 4.0, "mean_absolute_difference_as_percent_of_the_mean_size": null, "mean_absolute_difference_in_changes_between_members_as_percent_of_their_mean_size": null}, "CCSD(T) against ωB97M-V": {"on_each_member's_sign": {"agree": 0, "disagree": 0, "too_close_to_tell": 2}, "on_each_pair's_order": {"agree": 0, "disagree": 0, "too_close_to_tell": 1}, "mean_difference": 12.4, "mean_absolute_difference_as_percent_of_the_mean_size": null, "mean_absolute_difference_in_changes_between_members_as_percent_of_their_mean_size": null}, "ωB97M-V in C-PCM against ωB97M-V": {"on_each_member's_sign": {"agree": 0, "disagree": 0, "too_close_to_tell": 2}, "on_each_pair's_order": {"agree": 0, "disagree": 0, "too_close_to_tell": 1}, "mean_difference": -4.35, "mean_absolute_difference_as_percent_of_the_mean_size": null, "mean_absolute_difference_in_changes_between_members_as_percent_of_their_mean_size": null}}}]}